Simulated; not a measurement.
{"formula": "Mg2Zr2Pt3", "space_group": "R3m", "property": "plasma frequency and Fermi velocity", "method": {"name": "r²SCAN", "program": "Our DFT code and BoltzTraP2 26.3.1", "known_error": "In our tests on 28 metals, its plasma frequencies missed the measured ones by 13% in the median and were mostly too high, most of all in the magnets Fe and FeSn, at 1.7 and 2.6 times the measured."}, "notes": ["BoltzTraP2 interpolated the bands from 169 irreducible k-points. The sums over the Fermi surface are at 300 K, without spin–orbit coupling. The plasma frequency is Drude's, unscreened. All electrons are taken to have one mean free path λ, which isn't calculated. Correlations that make electrons heavier are left out."], "caution": "Some of these results are doubtful; see the notes after them.", "structure": {"cell": {"a": 4.541, "c": 22.16}, "sites": [["Mg", "3a", 0, 0, 0], ["Mg", "3a", 0, 0, 0.4957], ["Zr", "3a", 0, 0, 0.2445], ["Zr", "3a", 0, 0, 0.7502], ["Pt", "3a", 0, 0, 0.3718], ["Pt", "3a", 0, 0, 0.6233], ["Pt", "3a", 0, 0, 0.8726]], "relaxed_in": "r²SCAN", "starting_structure": "a calculated one from the Open Quantum Materials Database"}, "values": {"plasma_frequency_eV": 1.44, "rms_fermi_velocity_1e5_m_per_s": 3.65, "resistivity_times_mean_free_path_1e-16_ohm_m2": 89.5, "lowest_plasma_frequency_eV": 1.4, "highest_plasma_frequency_eV": 1.52, "resistivity_times_mean_free_path_along_best_axis_1e-16_ohm_m2": 80.9, "resistivity_times_mean_free_path_along_worst_axis_1e-16_ohm_m2": 94.5}, "ground_state": {"method": "r²SCAN", "program": "our DFT code", "energy_above_hull_meV_per_atom": 42, "magnetic_order": "none"}, "repeats": [{"of": "a sum over the Fermi surface", "report": ["Fermi surface at 300 K, on the structure that our DFT code relaxed, by BoltzTraP2 on VASP's bands in r²SCAN without spin–orbit coupling.", "The plasma frequency is 1.41 eV in the ab plane and 1.54 along c, with a root mean square of 1.45. The root-mean-square velocity is 3.66 × 10⁵ m/s. On its own k-mesh and at 300 K, this sum has 0.11 states per eV and atom at the Fermi level.", "With one mean free path for all electrons, the resistivity times that path is 93.1 × 10⁻¹⁶ Ω m² in the ab plane and 79.6 along c, with a harmonic mean of 88.2.", "Each run chooses its own uniform k-mesh, which here has 1,728 points, so part of any difference from another run may be the mesh's."], "run_times": {"this_calculation": ["BoltzTraP2, band interpolation and Boltzmann transport, 2 runs (7 atoms, 4 bands): 3 s (58 irreducible k-points) and 3 s (169 irreducible k-points) on 4 vCPUs (AMD EPYC)."]}}], "notes_on_the_results": {"notes": ["The plasma frequency is 1.40 eV in the ab plane and 1.52 along c, with a root mean square of 1.44. On their own k-mesh, these sums have 0.11 states per eV and atom at the Fermi level.", "The resistivity times λ is 94.5 × 10⁻¹⁶ Ω m² in the ab plane and 80.9 along c, with a harmonic mean of 89.5.", "In this method it has few carriers, whose number rests on a slight overlap of the bands, so these figures are only rough.", "The remaining notes are on the crystal's structure and ground state.", "Spin–orbit coupling takes the ground state's density of states at the Fermi level from 0.12 to 0.19 per eV per atom."]}, "run_times": {"this_property": ["Our DFT code, r²SCAN single point with band energies, 2 runs (7 atoms, 392 k-points): 17 s (bands at 58 k-points) and 27 s (bands at 169 k-points) on 4 vCPUs (AMD EPYC).", "Our DFT code, r²SCAN single point with band energies (7 atoms, 392 k-points, bands at 320 k-points): 14 s on 16 vCPUs (AMD EPYC).", "BoltzTraP2, band interpolation and Boltzmann transport, 2 runs (7 atoms, 4 bands): 3 s (58 irreducible k-points) and 3 s (169 irreducible k-points) on 4 vCPUs (AMD EPYC).", "Together these used 7.1 vCPU-minutes."]}}